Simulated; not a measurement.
{"formula": "Ta7B4C4", "space_group": "Immm", "property": "Bader charges", "method": {"name": "r²SCAN, with Bader's analysis of the density", "program": "our DFT code", "known_error": "In our tests on over 100 crystals, our DFT code's and VASP's mean charges of an element differed by 0.01 e in the median, and by about 0.3 e at most, in perchlorates, where our DFT code's match a calculation with all the electrons."}, "notes": ["Sites are numbered by element in the order of the structure's list, and are given only where an element's atoms differ by 0.05 e or more.", "A Bader charge is not an oxidation state: in a salt it's usually smaller, and in an alloy it also counts how the atoms share the space.", "Our own script averages the atoms' charges, and gives any maximum of the density on a bond between two like atoms of a non-metal or metalloid to those atoms.", "Electrons between the atoms, as in an electride, count as an atom's unless the density has a maximum there.", "The values leave out spin–orbit coupling."], "structure": {"cell": {"a": 3.138, "b": 3.208, "c": 32.085}, "sites": [["Ta", "2a", 0, 0, 0], ["Ta", "4j", 0.5, 0, 0.0816], ["Ta", "4j", 0.5, 0, 0.2141], ["Ta", "4j", 0.5, 0, 0.3537], ["B", "4i", 0, 0, 0.4716], ["B", "4j", 0.5, 0, 0.4417], ["C", "4j", 0.5, 0, 0.1476], ["C", "4j", 0.5, 0, 0.2848]], "relaxed_in": "r²SCAN", "starting_structure": "a calculated one, made by putting other elements into a structure from the Materials Project or the Crystallography Open Database and relaxing it with the learned potential PET-OMat"}, "values": {"mean_charges_e": {"Ta": 1.69, "B": -0.96, "C": -2.01}, "charges_of_unlike_sites_e": {"Ta1": 1.56, "Ta2": 1.35, "Ta3": 2.04, "Ta4": 1.76, "B1": -0.87, "B2": -1.04, "C1": -2.05, "C2": -1.97}, "mean_basin_volumes_Å3": {"Ta": 11.5, "B": 8.9, "C": 11.4}}, "ground_state": {"method": "r²SCAN", "program": "our DFT code", "energy_above_hull_meV_per_atom": 0, "magnetic_order": "none"}, "run_times": {"this_property": ["Our DFT code, r²SCAN single point with Bader charges (15 atoms, 512 k-points): 22 s on 16 vCPUs (AMD EPYC)."]}}